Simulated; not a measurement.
{"material": "amorphous Ta₀.₉Si₀.₁O₂.₄₅ on monolayer MoTe₂", "family": "amorphous insulators on monolayer channels", "design": {"channel": "MoTe2", "host": "Ta", "guest": "Si", "share": 0.1, "nitrogen": 0}, "what": "one periodic stack of amorphous Ta₀.₉Si₀.₁O₂.₄₅ and monolayer MoTe₂, with two interfaces", "formula": "Mo12Ta36H8O102Si4Te24", "method": "A stack is periodic, with one perfect trigonal prismatic sheet of 12 formula units between the two faces of a film of the insulator. The film was melted and quenched alone by the learned potential PET-MAD, with every mass set to 25 u, and four hydrogens on each face, which extra anions balance (two H₂O in an oxide). Restraints kept it within 21 Å, the anions apart, and each hydrogen on an anion near its face. That potential, with D3's dispersion, laid the sheet on the film and set the stack's height. Then r²SCAN+rVV10 relaxed its atoms for up to about eight steps at Γ, and r²SCAN at one other k-point lined up the sheet and the film's middle by the potentials at their atoms. The insulator's edges are medians over 6 cells of the glass alone, which PET-MAD quenched and r²SCAN relaxed. They are from PBE0 with 1/ε∞ of exact exchange, in one snapshot of PET-MAD's zero-point and 300 K vibrations. The sheet is cut from the 2H crystal, as r²SCAN+rVV10 relaxes that. Its edges are the free sheet's in HSE06, each moved as spin–orbit coupling moves r²SCAN's. The code is our DFT code, but for the crystal, the spin–orbit shifts and the glass's ε∞, which are VASP's.", "check_against_measurements": {"summary": "This method failed its check, against 20 barriers for holes by photoemission on MoS₂ and WS₂ of one or more layers. A change of insulator was 1.31 eV off (root mean square), where 0.5 was allowed and predicting no change gives 1.28. The values were 1.0 eV off, and the worst, one each of TiO₂ and ZnO, 2.5 eV. Three changes of channel on silica were 0.95 eV off, against 0.57. Six conduction edges by internal photoemission were from 0.4 eV too low to 1.4 eV too high. These figures are from before hydrogen was tethered to the anions in the melt. The channel's gap, which the barrier for electrons subtracts, is unchecked, as are the density, the permittivity and the bonds.", "properties": {}}, "caveats": ["The barriers rest on the dipoles of the film's faces, which the potential and the assumed amount of hydrogen set, and the standard errors leave that out. The potential feels no long-range field, and nothing keeps a film unpolarised. So a stack's barriers are for the film's middle, between faces whose own can differ by 2 eV. An insulator that is grown on a sheet may meet it quite differently, and its screening of the sheet's gap isn't included.", "A stack has a gap if r²SCAN gives it over 0.3 eV at its one k-point. The others are averaged in, and the mean is unsound if they are the majority.", "By our own rule, a cell is partly crystallised if its cations' strongest Bragg peak is over half a perfect crystal's. Glassy ones have 0.15 to 0.4 of it, and some lie between.", "The hybrid's gaps of these glasses can miss those of real films by about 2 eV either way. Silica's is 9.9 eV against a measured 8.9 (Afanas'ev and Stesmans, 2000).", "The quick quench leaves defects in some films, such as molecules of water, or silicon with under four anions."], "this_stack": {"electron_barrier_ev": 0.757, "hole_barrier_ev": 3.656, "r2scan_gap_at_one_k_point_ev": 1.424}, "mean_of_all_stacks": {"electron_barrier_ev": 0.47, "hole_barrier_ev": 3.946, "percent_with_a_gap": 93.75}, "partly_crystallised": false, "strongest_bragg_peak_of_the_cations": 0.209, "closest_pair_across_without_hydrogen": {"atoms": "Te–O", "angstrom": 3.1}, "hydrogens_on_no_anion": 0, "oxygens_with_two_or_more_hydrogens": 0, "silicons_with_under_four_anions": 0, "quench_ps": 13.8, "structure_from_learned_potential": {"lattice_angstrom": [[12.271, 0.0, 0.0], [-6.135, 10.627, 0.0], [0.0, 0.0, 27.53]], "sites_fractional": [["Mo", 0.1488, 0.6587, 0.0718], ["Te", 0.8156, 0.3255, 0.0078], ["Te", 0.8176, 0.3268, 0.1387], ["Mo", 0.3147, 0.9916, 0.0732], ["Te", 0.9822, 0.6589, 0.0069], ["Te", 0.9843, 0.6607, 0.138], ["Mo", 0.1498, 0.1593, 0.0727], ["Te", 0.8171, 0.8269, 0.0071], ["Te", 0.8176, 0.8282, 0.1372], ["Mo", 0.317, 0.4926, 0.0727], ["Te", 0.9839, 0.1603, 0.0072], ["Te", 0.9831, 0.1597, 0.1378], ["Mo", 0.483, 0.8265, 0.0728], ["Te", 0.15, 0.4915, 0.0071], ["Te", 0.1503, 0.4935, 0.1377], ["Mo", 0.4834, 0.3259, 0.0738], ["Te", 0.15, 0.9929, 0.0069], ["Te", 0.1486, 0.9925, 0.1383], ["Mo", 0.6511, 0.6611, 0.0727], ["Te", 0.3181, 0.3256, 0.0079], ["Te", 0.3156, 0.3255, 0.1382], ["Mo", 0.8169, 0.994, 0.0721], ["Te", 0.4837, 0.6602, 0.0075], ["Te", 0.4841, 0.6594, 0.1378], ["Mo", 0.6503, 0.1595, 0.0737], ["Te", 0.3166, 0.8265, 0.0073], ["Te", 0.3128, 0.8239, 0.137], ["Mo", 0.8174, 0.4934, 0.0735], ["Te", 0.4824, 0.157, 0.0094], ["Te", 0.4823, 0.1581, 0.139], ["Mo", 0.9837, 0.8267, 0.0724], ["Te", 0.6509, 0.4936, 0.009], ["Te", 0.6508, 0.4941, 0.1386], ["Mo", 0.9832, 0.3262, 0.0729], ["Te", 0.6489, 0.9932, 0.0077], ["Te", 0.6511, 0.9931, 0.1381], ["Ta", 0.0034, 0.0467, 0.6607], ["O", 0.3937, 0.3578, 0.2574], ["O", 0.3865, 0.7957, 0.6024], ["Ta", 0.9367, 0.7646, 0.3092], ["O", 0.9654, 0.3807, 0.6511], ["O", 0.8278, 0.9456, 0.6697], ["O", 0.0213, 0.1487, 0.6109], ["O", 0.2265, 0.919, 0.6533], ["O", 0.561, 0.3842, 0.6159], ["Si", 0.7208, 0.9795, 0.6863], ["Ta", 0.045, 0.4337, 0.4339], ["O", 0.7554, 0.5138, 0.5134], ["O", 0.9166, 0.1183, 0.328], ["Ta", 0.4433, 0.7219, 0.6525], ["Ta", 0.7888, 0.3875, 0.78], ["O", 0.1903, 0.1043, 0.687], ["Ta", 0.5109, 0.2166, 0.5881], ["Ta", 0.0338, 0.5353, 0.3133], ["Ta", 0.8646, 0.1231, 0.4448], ["O", 0.0264, 0.1448, 0.7194], ["Ta", 0.6104, 0.8737, 0.3806], ["O", 0.5605, 0.5174, 0.6997], ["O", 0.6059, 0.672, 0.7847], ["O", 0.7103, 0.1368, 0.4501], ["O", 0.0176, 0.9222, 0.6249], ["O", 0.6429, 0.2367, 0.7509], ["O", 0.2957, 0.864, 0.8636], ["Ta", 0.2732, 0.9721, 0.3521], ["O", 0.5312, 0.6463, 0.6295], ["O", 0.9373, 0.9099, 0.3346], ["O", 0.3401, 0.9026, 0.3035], ["O", 0.3579, 0.1377, 0.3199], ["O", 0.6097, 0.2946, 0.4319], ["Ta", 0.3365, 0.4239, 0.4346], ["O", 0.5149, 0.8452, 0.4373], ["O", 0.5556, 0.2809, 0.5277], ["Si", 0.2556, 0.3938, 0.5457], ["O", 0.8284, 0.3924, 0.5798], ["O", 0.7751, 0.1261, 0.6738], ["O", 0.8818, 0.7752, 0.2458], ["O", 0.2888, 0.6542, 0.8071], ["O", 0.1219, 0.4128, 0.8026], ["O", 0.5387, 0.3207, 0.9188], ["O", 0.4649, 0.5579, 0.4047], ["O", 0.4129, 0.119, 0.6927], ["Ta", 0.5402, 0.4916, 0.7671], ["Si", 0.8733, 0.058, 0.8628], ["Ta", 0.6199, 0.1633, 0.3988], ["O", 0.0135, 0.1282, 0.4167], ["O", 0.4241, 0.9906, 0.7713], ["O", 0.4812, 0.4416, 0.8357], ["O", 0.7647, 0.915, 0.8446], ["O", 0.4541, 0.8771, 0.2313], ["O", 0.4019, 0.6829, 0.7183], ["O", 0.1402, 0.5634, 0.7203], ["Ta", 0.3804, 0.7783, 0.2906], ["O", 0.313, 0.2876, 0.395], ["O", 0.4437, 0.1771, 0.8263], ["O", 0.1696, 0.2194, 0.7915], ["O", 0.7999, 0.6502, 0.3469], ["O", 0.2629, 0.2255, 0.8826], ["O", 0.1755, 0.8425, 0.566], ["O", 0.8087, 0.116, 0.8983], ["O", 0.1032, 0.6603, 0.6505], ["O", 0.3583, 0.4558, 0.7583], ["O", 0.2001, 0.6415, 0.2964], ["Ta", 0.6091, 0.412, 0.4741], ["Ta", 0.4769, 0.4656, 0.636], ["O", 0.9882, 0.7492, 0.6902], ["Ta", 0.0036, 0.2035, 0.5425], ["O", 0.2056, 0.6087, 0.4397], ["O", 0.1117, 0.8435, 0.3196], ["Ta", 0.8082, 0.2534, 0.6249], ["O", 0.7449, 0.1333, 0.2632], ["O", 0.7192, 0.2698, 0.3476], ["O", 0.8491, 0.1868, 0.5746], ["Ta", 0.1137, 0.5145, 0.6216], ["O", 0.1357, 0.3908, 0.5763], ["O", 0.1821, 0.7867, 0.7655], ["O", 0.4086, 0.2854, 0.7516], ["O", 0.5875, 0.6137, 0.2945], ["O", 0.5256, 0.4102, 0.3454], ["Ta", 0.6407, 0.8371, 0.797], ["O", 0.4498, 0.0524, 0.3881], ["Ta", 0.4719, 0.1571, 0.7578], ["Ta", 0.0634, 0.6683, 0.7244], ["O", 0.9788, 0.0402, 0.8906], ["Ta", 0.0121, 0.2697, 0.7676], ["O", 0.9887, 0.2943, 0.4875], ["Ta", 0.8291, 0.2039, 0.3234], ["O", 0.9642, 0.4952, 0.4801], ["O", 0.1673, 0.1948, 0.3153], ["O", 0.6554, 0.7534, 0.3725], ["Ta", 0.059, 0.7916, 0.6237], ["O", 0.2815, 0.5722, 0.6375], ["O", 0.9268, 0.5545, 0.7615], ["O", 0.4532, 0.0433, 0.5636], ["O", 0.4045, 0.759, 0.3616], ["O", 0.163, 0.0238, 0.3798], ["O", 0.509, 0.8499, 0.818], ["O", 0.7658, 0.9643, 0.4186], ["O", 0.9211, 0.1439, 0.8147], ["Ta", 0.6248, 0.5821, 0.3662], ["O", 0.2439, 0.8416, 0.4006], ["O", 0.5722, 0.8581, 0.3051], ["O", 0.4505, 0.3955, 0.4775], ["O", 0.0147, 0.5197, 0.3795], ["O", 0.2935, 0.4753, 0.4971], ["O", 0.7851, 0.3582, 0.8421], ["O", 0.6745, 0.0532, 0.3593], ["O", 0.3287, 0.4564, 0.3256], ["O", 0.5865, 0.8888, 0.6624], ["O", 0.3387, 0.1481, 0.6092], ["Si", 0.2888, 0.0671, 0.6592], ["O", 0.6357, 0.2086, 0.6255], ["O", 0.1712, 0.3984, 0.4151], ["O", 0.3771, 0.4332, 0.5786], ["O", 0.1559, 0.366, 0.7179], ["Ta", 0.3523, 0.2873, 0.326], ["O", 0.9387, 0.6729, 0.5796], ["Ta", 0.2446, 0.2712, 0.727], ["Ta", 0.33, 0.7686, 0.4271], ["Ta", 0.3333, 0.8321, 0.8072], ["Ta", 0.0462, 0.0772, 0.3572], ["O", 0.7042, 0.9485, 0.745], ["O", 0.3812, 0.6412, 0.2496], ["Ta", 0.4247, 0.5229, 0.2728], ["Ta", 0.9058, 0.5288, 0.5394], ["Ta", 0.3374, 0.8755, 0.5571], ["O", 0.6702, 0.5425, 0.427], ["O", 0.3412, 0.8308, 0.4937], ["Ta", 0.4246, 0.2887, 0.8664], ["O", 0.8995, 0.0615, 0.5062], ["O", 0.9576, 0.365, 0.2952], ["O", 0.173, 0.2435, 0.5295], ["O", 0.671, 0.4567, 0.7763], ["O", 0.9152, 0.2763, 0.3991], ["O", 0.3322, 0.3488, 0.668], ["O", 0.891, 0.3134, 0.7542], ["O", 0.0805, 0.5692, 0.5647], ["Ta", 0.2554, 0.5384, 0.7579], ["O", 0.9469, 0.6068, 0.2888], ["H", 0.7929, 0.7453, 0.2426], ["H", 0.6714, 0.1372, 0.2538], ["H", 0.6268, 0.9287, 0.2846], ["H", 0.4878, 0.8354, 0.212], ["H", 0.7965, 0.181, 0.884], ["H", 0.6233, 0.3417, 0.9098], ["H", 0.2008, 0.2351, 0.8253], ["H", 0.0674, 0.1037, 0.8886]]}, "structure_after_r2scan": {"lattice_angstrom": [[12.271, 0.0, 0.0], [-6.135, 10.627, 0.0], [0.0, 0.0, 27.53]], "sites_fractional": [["Mo", 0.1188, 0.5931, 0.0778], ["Te", 0.7867, 0.2619, 0.0136], ["Te", 0.7875, 0.2618, 0.1436], ["Mo", 0.2878, 0.9282, 0.0784], ["Te", 0.9538, 0.5944, 0.0123], ["Te", 0.9554, 0.5961, 0.1443], ["Mo", 0.1197, 0.0937, 0.0779], ["Te", 0.7875, 0.7613, 0.0125], ["Te", 0.7867, 0.7611, 0.1416], ["Mo", 0.2867, 0.427, 0.0784], ["Te", 0.9553, 0.0959, 0.0124], ["Te", 0.9545, 0.0941, 0.1439], ["Mo", 0.4523, 0.7583, 0.079], ["Te", 0.12, 0.4265, 0.0128], ["Te", 0.1196, 0.4272, 0.1436], ["Mo", 0.4548, 0.2616, 0.0784], ["Te", 0.1215, 0.9278, 0.0125], ["Te", 0.1212, 0.9282, 0.1435], ["Mo", 0.6192, 0.5941, 0.0784], ["Te", 0.2879, 0.2612, 0.0131], ["Te", 0.2857, 0.2591, 0.1434], ["Mo", 0.7895, 0.9298, 0.0774], ["Te", 0.4528, 0.5937, 0.013], ["Te", 0.453, 0.5906, 0.1443], ["Mo", 0.6192, 0.0948, 0.0786], ["Te", 0.2874, 0.7607, 0.0131], ["Te", 0.2834, 0.7584, 0.1432], ["Mo", 0.7896, 0.4305, 0.079], ["Te", 0.4538, 0.0944, 0.0131], ["Te", 0.4533, 0.0955, 0.1442], ["Mo", 0.9552, 0.7609, 0.0779], ["Te", 0.6235, 0.4304, 0.0144], ["Te", 0.6212, 0.4286, 0.1442], ["Mo", 0.9538, 0.2599, 0.0784], ["Te", 0.6186, 0.9269, 0.0132], ["Te", 0.6236, 0.928, 0.142], ["Ta", 0.0001, 0.0599, 0.6585], ["O", 0.403, 0.3777, 0.2553], ["O", 0.3814, 0.812, 0.6058], ["Ta", 0.9477, 0.7897, 0.3113], ["O", 0.9657, 0.3965, 0.6501], ["O", 0.8219, 0.9575, 0.657], ["O", 0.0327, 0.1657, 0.6084], ["O", 0.2321, 0.9391, 0.6491], ["O", 0.5751, 0.4058, 0.6104], ["Si", 0.7238, 0.9931, 0.6821], ["Ta", 0.0456, 0.4532, 0.433], ["O", 0.7575, 0.5371, 0.5142], ["O", 0.9223, 0.1411, 0.3286], ["Ta", 0.4478, 0.7361, 0.6512], ["Ta", 0.8093, 0.4003, 0.7768], ["O", 0.1926, 0.1247, 0.6851], ["Ta", 0.515, 0.2331, 0.5834], ["Ta", 0.0356, 0.5536, 0.312], ["Ta", 0.8676, 0.1417, 0.4443], ["O", 0.9883, 0.1348, 0.7177], ["Ta", 0.6121, 0.8948, 0.3814], ["O", 0.5727, 0.5302, 0.697], ["O", 0.6288, 0.6848, 0.7811], ["O", 0.7153, 0.1573, 0.4518], ["O", 0.0158, 0.9305, 0.6272], ["O", 0.6618, 0.2574, 0.743], ["O", 0.3234, 0.8885, 0.8545], ["Ta", 0.283, 0.9998, 0.3577], ["O", 0.5428, 0.667, 0.6281], ["O", 0.9427, 0.9327, 0.3374], ["O", 0.3394, 0.9234, 0.3108], ["O", 0.3603, 0.1583, 0.3207], ["O", 0.6364, 0.3325, 0.4306], ["Ta", 0.3375, 0.4422, 0.4324], ["O", 0.5206, 0.8664, 0.4393], ["O", 0.5574, 0.2978, 0.523], ["Si", 0.2628, 0.4141, 0.5443], ["O", 0.8235, 0.402, 0.5771], ["O", 0.7725, 0.1399, 0.672], ["O", 0.9322, 0.8271, 0.2464], ["O", 0.2972, 0.6613, 0.804], ["O", 0.137, 0.4184, 0.7991], ["O", 0.4921, 0.2889, 0.9196], ["O", 0.4613, 0.5757, 0.4012], ["O", 0.4097, 0.1309, 0.6933], ["Ta", 0.5649, 0.5074, 0.7647], ["Si", 0.8903, 0.0598, 0.8645], ["Ta", 0.6324, 0.1916, 0.3993], ["O", 0.0188, 0.152, 0.4169], ["O", 0.4618, 0.0009, 0.7632], ["O", 0.5059, 0.4494, 0.8327], ["O", 0.7892, 0.9221, 0.8401], ["O", 0.4477, 0.9123, 0.2367], ["O", 0.408, 0.6939, 0.7165], ["O", 0.1496, 0.565, 0.7139], ["Ta", 0.3824, 0.8017, 0.2923], ["O", 0.3112, 0.3096, 0.3914], ["O", 0.4601, 0.1801, 0.8204], ["O", 0.1736, 0.2164, 0.7827], ["O", 0.7985, 0.6715, 0.3437], ["O", 0.2583, 0.2239, 0.8629], ["O", 0.1683, 0.8503, 0.5642], ["O", 0.811, 0.0942, 0.9025], ["O", 0.1182, 0.6802, 0.6495], ["O", 0.3749, 0.4712, 0.7565], ["O", 0.2033, 0.6628, 0.2978], ["Ta", 0.6165, 0.4394, 0.4721], ["Ta", 0.4928, 0.4874, 0.6319], ["O", 0.0003, 0.7595, 0.692], ["Ta", 0.011, 0.2215, 0.5408], ["O", 0.2035, 0.6275, 0.4388], ["O", 0.1148, 0.86, 0.3299], ["Ta", 0.8097, 0.2677, 0.6234], ["O", 0.7412, 0.1384, 0.264], ["O", 0.726, 0.291, 0.3457], ["O", 0.857, 0.2031, 0.5747], ["Ta", 0.1201, 0.5274, 0.6222], ["O", 0.1425, 0.407, 0.5762], ["O", 0.2116, 0.8043, 0.7584], ["O", 0.4339, 0.3069, 0.7515], ["O", 0.5834, 0.6326, 0.2933], ["O", 0.5274, 0.4306, 0.3449], ["Ta", 0.6637, 0.849, 0.7934], ["O", 0.4603, 0.0899, 0.3912], ["Ta", 0.4926, 0.1638, 0.7537], ["Ta", 0.0822, 0.6813, 0.7222], ["O", 1.0, 0.0446, 0.8896], ["Ta", 0.0204, 0.2654, 0.7668], ["O", 0.9935, 0.3148, 0.4879], ["Ta", 0.8318, 0.2225, 0.3212], ["O", 0.9644, 0.5136, 0.4803], ["O", 0.1705, 0.2113, 0.3124], ["O", 0.6558, 0.7738, 0.3725], ["Ta", 0.0613, 0.8042, 0.6238], ["O", 0.2907, 0.5833, 0.6344], ["O", 0.9526, 0.5662, 0.7622], ["O", 0.4482, 0.0584, 0.56], ["O", 0.4087, 0.7822, 0.364], ["O", 0.1685, 0.0493, 0.383], ["O", 0.5274, 0.8524, 0.8157], ["O", 0.7697, 0.9826, 0.419], ["O", 0.939, 0.1605, 0.8204], ["Ta", 0.6263, 0.6038, 0.3636], ["O", 0.2626, 0.8777, 0.4094], ["O", 0.574, 0.8809, 0.3065], ["O", 0.4538, 0.415, 0.4743], ["O", 0.0146, 0.5362, 0.3784], ["O", 0.2981, 0.4978, 0.4962], ["O", 0.7952, 0.3689, 0.8383], ["O", 0.6801, 0.0756, 0.3611], ["O", 0.3292, 0.4759, 0.3185], ["O", 0.5847, 0.905, 0.6618], ["O", 0.3464, 0.1713, 0.6084], ["Si", 0.2908, 0.0863, 0.657], ["O", 0.6345, 0.2188, 0.6219], ["O", 0.1712, 0.4182, 0.4141], ["O", 0.3863, 0.4525, 0.5761], ["O", 0.1671, 0.3622, 0.7154], ["Ta", 0.3557, 0.3095, 0.3215], ["O", 0.9351, 0.6811, 0.5836], ["Ta", 0.2781, 0.2952, 0.7252], ["Ta", 0.3357, 0.787, 0.4298], ["Ta", 0.36, 0.8439, 0.8007], ["Ta", 0.0529, 0.1004, 0.3575], ["O", 0.7192, 0.9571, 0.7403], ["O", 0.3892, 0.6739, 0.2506], ["Ta", 0.4275, 0.5456, 0.2662], ["Ta", 0.9049, 0.5431, 0.5397], ["Ta", 0.3339, 0.8884, 0.5589], ["O", 0.6717, 0.5716, 0.4266], ["O", 0.3443, 0.8304, 0.4992], ["Ta", 0.4253, 0.2871, 0.858], ["O", 0.9048, 0.0799, 0.5053], ["O", 0.9583, 0.3824, 0.2933], ["O", 0.181, 0.2646, 0.5267], ["O", 0.6988, 0.4794, 0.7702], ["O", 0.9152, 0.295, 0.3993], ["O", 0.3518, 0.3649, 0.6642], ["O", 0.9041, 0.317, 0.7541], ["O", 0.0778, 0.5784, 0.5666], ["Ta", 0.2613, 0.5424, 0.756], ["O", 0.9501, 0.6287, 0.2902], ["H", 0.8526, 0.7977, 0.2297], ["H", 0.6728, 0.146, 0.2502], ["H", 0.6304, 0.9493, 0.2853], ["H", 0.4917, 0.8885, 0.2136], ["H", 0.814, 0.1735, 0.8979], ["H", 0.5786, 0.3088, 0.9227], ["H", 0.2073, 0.2204, 0.8171], ["H", 0.0875, 0.1035, 0.8814]]}, "definitions": "The barrier for holes is the channel's valence edge less the insulator's, and that for electrons is the insulator's conduction edge less the channel's. By our own rule, the glass's valence edge passes over one filled level for every 20 anions, which in oxides usually puts it 0.2 to 0.7 eV under the highest, and with nitrogen can put it further. Its conduction edge passes over up to as many empty levels that are spread over fewer than ten atoms.", "run_times": ["r²SCAN and HSE06 on the channel in our DFT code, 2 runs (3 to 12 atoms): 17 to 235 s each on 16 vCPUs (AMD EPYC, Intel Xeon).", "melt, quench and vibrations of the glass with PET-MAD, 6 runs (100 atoms): 1,555 to 1,980 s each on 4 vCPUs (AMD EPYC).", "r²SCAN relaxation of the glass in our DFT code, 6 runs (100 atoms): 198 to 371 s each on 16 vCPUs (AMD EPYC, Intel Xeon).", "levels of the glass in our DFT code, once with HSE06 and twice with dielectric-dependent PBE0, 6 runs (100 atoms): 230 to 503 s each on 16 vCPUs (AMD EPYC, Intel Xeon).", "melt and quench of the film with PET-MAD, 16 runs (150 atoms): 1,159 to 2,894 s each on 4 vCPUs (AMD EPYC, Intel Xeon).", "relaxation of the sheet on the film with PET-MAD and D3, 16 runs (186 atoms): 396 to 979 s each on 4 vCPUs (AMD EPYC, Intel Xeon).", "r²SCAN+rVV10 relaxation of the stack in our DFT code, 16 runs (186 atoms): 117 to 529 s each on 16 vCPUs (AMD EPYC, Intel Xeon)."]}